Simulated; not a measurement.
{"material": "MoNi₄ on CdS(10-10)", "family": "metallic compounds on III–V and II–VI semiconductors", "design": {"semiconductor": "CdS", "face": "(10-10)", "contact": "MoNi4"}, "name": "MoNi₄ on CdS(10-10)", "semiconductor": "CdS", "semiconductor_face": "(10-10)", "contact": "MoNi4", "contact_structure": "relaxed from COD 1523776", "contact_space_group": "I4/m", "spin": "none, so any magnetic order is left out", "terminating_element": null, "segregated_element": null, "method": "Periodic cells of alternating semiconductor and contact, each with two interfaces and its own orientation of the contact, which takes the strain. The learned potential PET-MAD chose each cell's endings and arrangement. Our DFT code then relaxed all but the semiconductor's middle in r²SCAN (PAW, 480 eV). A barrier joins r²SCAN's Fermi level to the bulk's HSE06 band edges through the electrostatic potential in that middle, with spin–orbit coupling in the valence edge. It and the interface energy are means of the cell's two interfaces. The interface energy is against the bulk semiconductor and the strained contact, whose strain energy is the learned potential's, at the chemical potentials given, which are in the middle of any range that is left free, and against the pure element for any added atoms. That with no reservoir has each cell at the potentials that favour it least, of those that the two crystals allow. A relaxation has settled once its forces are under 0.12 eV/Å and the next step promises under 0.03 eV, or once they are under 0.35 eV/Å and two steps have gained under 0.03 eV.", "check_against_measurements": {"summary": "This method failed its comparison with measurements on such contacts. Against 47 published barriers of cleanly laid contacts on III–V crystals, nearly all pure metals and two on an antimony-covered face, it was 0.30 eV off (root mean square), and 0.19 eV too low on average. The difference between two contacts on one crystal was 0.22 eV off, which is worse than the 0.17 eV of predicting none, though the difference between two semiconductors under one metal did beat that. These compounds, the ordered alloys and interface energies are unchecked. So these values are this method's, and aren't known to be a real contact's.", "properties": {}}, "notes": ["every interface is clean and at 0 K; the search lets the outer 3 to 4 Å of each crystal mix, which for a reactive metal can take up most or all of the contact, as that may be only 11 Å thick", "the search is short and can miss the lowest arrangement, and the barriers have no image lowering or band bending", "the k-mesh is shifted to leave out the zone's centre, so states at a band's very edge aren't sampled; a negative barrier means that the Fermi level lies in the band, and its size is rough", "VASP supplied the band edges' small steps from the k-mesh to the true extrema, and the spin–orbit shift", "the comparison with measurements above has no II–VI crystal; in a separate one, electron barriers on ZnS, ZnTe and CdTe were nearly 0.4 eV too low"], "caution": "Some of these results are doubtful; see the notes after them.", "electron_barrier_eV": 0.31, "hole_barrier_eV": 1.86, "hse06_band_gap_eV": 2.16, "interface_energy_J_per_m2": 0.89, "interface_energy_with_no_reservoir_J_per_m2": 1.41, "values_are": "means over the cells", "cells_without_a_result": 0, "barrier_standard_error_eV": 0.16, "barrier_standard_error_is": "from these cells' scatter", "chemical_potentials_against_the_elements_eV": {"Cd": -0.81, "S": -0.81, "Mo": -0.09, "Ni": -0.02}, "cells": [{"contact_face": "(110)", "contact_strains_percent": [4.0, -3.8], "area_angstrom2": 56.5, "formula": "Cd29Mo12Ni57S33", "electron_barrier_eV": 0.47, "hole_barrier_eV": 1.7, "interface_energy_J_per_m2": 1.07, "rough_electron_barriers_at_the_semiconductors_upper_and_lower_faces_from_the_field_in_its_middle_eV": [0.34, 0.59], "k_mesh": [4, 4, 1], "largest_force_eV_per_angstrom": 0.07, "relaxation_settled": true, "thickest_mixed_layer_angstrom": 0.2, "contact_atoms": 69, "contact_atoms_over_3.6_angstrom_from_the_semiconductors": 42, "structure_from_the_learned_potential": {"lattice_angstrom": [[0.0, 6.778, 0.0], [-8.341, 0.0, 0.0], [0.264, 2.578, 40.899]], "species": ["Ni", "Ni", "Ni", "Ni", "Mo", "Mo", "Mo", "Mo", "Ni", "Ni", "Ni", "Ni", "Ni", "Ni", "Ni", "Ni", "Ni", "Ni", "Ni", "Ni", "S", "Ni", "S", "S", "Cd", "S", "Cd", "Cd", "S", "Cd", "S", "S", "S", "Cd", "Cd", "Cd", "S", "Cd", "S", "Cd", "S", "Cd", "S", "Cd", "S", "Cd", "S", "Cd", "S", "Cd", "S", "Cd", "S", "Cd", "S", "Cd", "S", "Cd", "S", "Cd", "S", "Cd", "S", "Cd", "S", "Cd", "S", "S", "Cd", "Cd", "S", "Cd", "S", "S", "Cd", "Cd", "S", "Cd", "S", "Cd", "S", "S", "S", "Ni", "Ni", "Ni", "Ni", "Ni", "Ni", "Ni", "Ni", "Ni", "Ni", "Ni", "Ni", "Mo", "Mo", "Mo", "Mo", "Ni", "Ni", "Ni", "Ni", "Ni", "Ni", "Ni", "Ni", "Ni", "Ni", "Ni", "Ni", "Ni", "Ni", "Ni", "Ni", "Mo", "Mo", "Mo", "Mo", "Ni", "Ni", "Ni", "Ni", "Ni", "Ni", "Ni", "Ni", "Ni", "Ni", "Ni", "Ni"], "cartesian_positions_angstrom": [[-1.464, 4.876, -17.021], [-5.652, 6.598, -17.002], [-5.652, 3.139, -17.003], [-1.493, 1.49, -16.982], [-7.336, 4.849, -16.233], [-7.331, 1.503, -16.208], [-3.167, 6.56, -16.202], [-3.146, 3.198, -16.176], [-4.88, 4.831, -15.497], [-0.664, 6.609, -15.416], [-0.68, 3.149, -15.373], [-4.855, 1.514, -15.317], [-2.252, 4.919, -14.67], [-6.467, 6.527, -14.649], [-6.518, 3.214, -14.52], [-2.407, 1.481, -14.481], [-8.228, 4.929, -13.819], [-4.072, 6.268, -13.81], [-8.243, 1.44, -13.762], [-3.974, 3.627, -13.604], [-4.228, 1.545, -13.238], [-1.551, 3.303, -13.012], [-7.311, 6.554, -12.708], [-7.797, 3.201, -12.564], [-1.688, 6.42, -12.511], [-4.34, 4.459, -11.535], [-4.554, 0.136, -10.809], [-2.274, 3.353, -10.409], [-2.177, 0.794, -10.267], [-6.153, 3.364, -10.168], [-6.645, 0.97, -9.92], [-2.064, 4.179, -7.995], [-6.249, 4.307, -7.809], [-2.048, 6.735, -7.852], [-6.264, 6.873, -7.613], [-8.344, 3.429, -6.639], [-8.421, 0.878, -6.56], [-4.139, 3.43, -6.639], [-4.091, 0.867, -6.602], [-4.17, 0.003, -4.214], [-4.17, 4.226, -4.214], [-8.341, 0.003, -4.214], [-8.341, 4.226, -4.214], [-6.256, 3.392, -3.01], [-6.256, 0.837, -3.01], [-2.085, 3.392, -3.01], [-2.085, 0.837, -3.01], [-2.085, 0.003, -0.602], [-2.085, 4.226, -0.602], [-6.256, 0.003, -0.602], [-6.256, 4.226, -0.602], [-4.17, 3.392, 0.602], [-4.17, 0.837, 0.602], [-8.341, 3.392, 0.602], [-8.341, 0.837, 0.602], [-8.341, 0.003, 3.01], [-8.341, 4.226, 3.01], [-4.17, 0.003, 3.01], [-4.17, 4.226, 3.01], [-2.085, 3.392, 4.214], [-2.085, 0.837, 4.214], [-6.256, 3.392, 4.214], [-6.256, 0.837, 4.214], [-6.186, -0.005, 6.595], [-6.216, 4.222, 6.618], [-2.135, 0.004, 6.617], [-2.104, 4.222, 6.633], [-8.319, 0.849, 7.688], [-8.322, 3.401, 7.756], [-4.166, 3.376, 7.856], [-4.177, 0.817, 7.925], [-8.314, 6.748, 10.011], [-8.289, 4.217, 10.172], [-4.218, 4.215, 10.284], [-4.299, 6.759, 10.36], [-2.074, 3.374, 11.268], [-2.045, 0.835, 11.278], [-6.311, 3.387, 11.558], [-6.409, 0.8, 11.586], [-0.372, 0.634, 13.21], [-0.721, 4.069, 13.679], [-4.488, 5.734, 13.754], [-4.47, 2.406, 13.77], [-6.113, 0.633, 13.966], [-5.984, 4.085, 14.153], [-2.144, 2.447, 14.176], [-2.144, 5.683, 14.226], [-7.824, 2.493, 14.891], [-7.833, 5.641, 14.939], [-3.657, 0.673, 14.974], [-3.713, 4.065, 15.127], [-1.191, 0.686, 15.771], [-5.391, 2.32, 15.803], [-5.38, 5.804, 15.817], [-1.204, 4.052, 15.877], [-7.081, 0.674, 16.527], [-7.007, 4.055, 16.646], [-2.85, 2.339, 16.679], [-2.844, 5.785, 16.683], [-0.371, 5.768, 17.412], [-0.369, 2.354, 17.417], [-4.558, 4.061, 17.453], [-4.553, 0.675, 17.452], [-6.214, 2.345, 18.226], [-6.216, 5.779, 18.224], [-2.028, 4.063, 18.26], [-2.016, 0.675, 18.276], [-7.886, 4.063, 19.02], [-7.882, 0.673, 19.02], [-3.721, 5.758, 19.051], [-3.719, 2.368, 19.049], [-5.382, 4.062, 19.841], [-5.372, 0.675, 19.859], [-1.198, 5.756, 19.86], [-1.197, 2.37, 19.859], [-7.053, 5.758, 20.652], [-7.054, 2.364, 20.654], [-2.882, 0.674, 20.678], [-2.885, 4.061, 20.676], [-0.396, 4.06, 21.471], [-0.388, 0.674, 21.471], [-4.568, 5.748, 21.479], [-4.566, 2.376, 21.482], [-6.228, 4.061, 22.278], [-6.214, 0.671, 22.293], [-2.048, 5.754, 22.298], [-2.043, 2.374, 22.296], [-7.906, 5.744, 23.068], [-7.893, 2.379, 23.075], [-3.722, 0.669, 23.067], [-3.725, 4.069, 23.094]]}, "structure_relaxed_in_r2scan": {"lattice_angstrom": [[0.0, 6.778, 0.0], [-8.341, 0.0, 0.0], [0.243, 2.574, 40.912]], "species": ["Ni", "Ni", "Ni", "Ni", "Mo", "Mo", "Mo", "Mo", "Ni", "Ni", "Ni", "Ni", "Ni", "Ni", "Ni", "Ni", "Ni", "Ni", "Ni", "Ni", "S", "Ni", "S", "S", "Cd", "S", "Cd", "Cd", "S", "Cd", "S", "S", "S", "Cd", "Cd", "Cd", "S", "Cd", "S", "Cd", "S", "Cd", "S", "Cd", "S", "Cd", "S", "Cd", "S", "Cd", "S", "Cd", "S", "Cd", "S", "Cd", "S", "Cd", "S", "Cd", "S", "Cd", "S", "Cd", "S", "Cd", "S", "S", "Cd", "Cd", "S", "Cd", "S", "S", "Cd", "Cd", "S", "Cd", "S", "Cd", "S", "S", "S", "Ni", "Ni", "Ni", "Ni", "Ni", "Ni", "Ni", "Ni", "Ni", "Ni", "Ni", "Ni", "Mo", "Mo", "Mo", "Mo", "Ni", "Ni", "Ni", "Ni", "Ni", "Ni", "Ni", "Ni", "Ni", "Ni", "Ni", "Ni", "Ni", "Ni", "Ni", "Ni", "Mo", "Mo", "Mo", "Mo", "Ni", "Ni", "Ni", "Ni", "Ni", "Ni", "Ni", "Ni", "Ni", "Ni", "Ni", "Ni"], "cartesian_positions_angstrom": [[-1.452, 4.877, -17.022], [-5.646, 6.605, -17.0], [-5.651, 3.149, -16.996], [-1.484, 1.498, -16.982], [-7.31, 4.866, -16.25], [-7.327, 1.503, -16.235], [-3.15, 6.561, -16.224], [-3.142, 3.209, -16.192], [-4.864, 4.84, -15.494], [-0.652, 6.609, -15.418], [-0.66, 3.156, -15.389], [-4.839, 1.536, -15.307], [-2.264, 4.911, -14.68], [-6.464, 6.544, -14.644], [-6.532, 3.217, -14.534], [-2.384, 1.492, -14.485], [-8.192, 4.934, -13.837], [-4.03, 6.328, -13.866], [-8.204, 1.446, -13.778], [-3.99, 3.655, -13.585], [-4.181, 1.576, -13.228], [-1.525, 3.309, -13.012], [-7.325, 6.557, -12.711], [-7.787, 3.195, -12.589], [-1.689, 6.372, -12.514], [-4.385, 4.448, -11.486], [-4.6, 0.14, -10.852], [-2.238, 3.361, -10.47], [-2.214, 0.778, -10.267], [-6.176, 3.345, -10.149], [-6.686, 0.959, -9.892], [-2.066, 4.169, -8.003], [-6.262, 4.308, -7.775], [-2.048, 6.721, -7.879], [-6.262, 6.866, -7.606], [-8.364, 3.416, -6.648], [-8.433, 0.87, -6.551], [-4.135, 3.424, -6.655], [-4.086, 0.863, -6.591], [-4.17, 0.003, -4.214], [-4.17, 4.226, -4.214], [-8.341, 0.003, -4.214], [-8.341, 4.226, -4.214], [-6.256, 3.392, -3.01], [-6.256, 0.837, -3.01], [-2.085, 3.392, -3.01], [-2.085, 0.837, -3.01], [-2.085, 0.003, -0.602], [-2.085, 4.226, -0.602], [-6.256, 0.003, -0.602], [-6.256, 4.226, -0.602], [-4.17, 3.392, 0.602], [-4.17, 0.837, 0.602], [-8.341, 3.392, 0.602], [-8.341, 0.837, 0.602], [-8.341, 0.003, 3.01], [-8.341, 4.226, 3.01], [-4.17, 0.003, 3.01], [-4.17, 4.226, 3.01], [-2.085, 3.392, 4.214], [-2.085, 0.837, 4.214], [-6.256, 3.392, 4.214], [-6.256, 0.837, 4.214], [-6.176, -0.006, 6.599], [-6.206, 4.224, 6.608], [-2.137, 0.0, 6.627], [-2.098, 4.221, 6.625], [-8.312, 0.852, 7.666], [-8.312, 3.396, 7.754], [-4.162, 3.367, 7.864], [-4.176, 0.814, 7.926], [-8.269, 6.758, 10.006], [-8.272, 4.222, 10.153], [-4.207, 4.213, 10.27], [-4.273, 6.76, 10.398], [-2.06, 3.361, 11.244], [-2.001, 0.828, 11.233], [-6.305, 3.412, 11.595], [-6.395, 0.815, 11.578], [-0.358, 0.647, 13.243], [-0.835, 4.08, 13.67], [-4.486, 5.729, 13.752], [-4.46, 2.412, 13.781], [-6.094, 0.644, 14.007], [-5.932, 4.07, 14.138], [-2.162, 2.413, 14.197], [-2.17, 5.729, 14.236], [-7.822, 2.578, 14.847], [-7.828, 5.565, 14.887], [-3.656, 0.674, 15.02], [-3.686, 4.065, 15.147], [-1.189, 0.684, 15.771], [-5.41, 2.325, 15.819], [-5.401, 5.799, 15.822], [-1.228, 4.061, 15.885], [-7.103, 0.676, 16.517], [-7.006, 4.061, 16.667], [-2.858, 2.345, 16.696], [-2.855, 5.789, 16.703], [-0.376, 5.777, 17.412], [-0.374, 2.353, 17.411], [-4.558, 4.066, 17.456], [-4.558, 0.678, 17.463], [-6.23, 2.336, 18.215], [-6.231, 5.794, 18.212], [-2.045, 4.064, 18.263], [-2.025, 0.679, 18.284], [-7.885, 4.064, 19.021], [-7.882, 0.677, 19.026], [-3.722, 5.763, 19.065], [-3.721, 2.37, 19.064], [-5.396, 4.065, 19.843], [-5.379, 0.678, 19.866], [-1.2, 5.758, 19.863], [-1.197, 2.373, 19.861], [-7.052, 5.762, 20.654], [-7.054, 2.367, 20.659], [-2.879, 0.677, 20.688], [-2.887, 4.065, 20.686], [-0.392, 4.065, 21.468], [-0.385, 0.674, 21.47], [-4.559, 5.748, 21.48], [-4.557, 2.382, 21.485], [-6.228, 4.067, 22.275], [-6.216, 0.671, 22.288], [-2.053, 5.752, 22.297], [-2.045, 2.378, 22.295], [-7.91, 5.752, 23.069], [-7.902, 2.376, 23.071], [-3.731, 0.67, 23.078], [-3.732, 4.073, 23.11]]}}, {"contact_face": "(100)", "contact_strains_percent": [6.6, -0.5], "area_angstrom2": 84.8, "formula": "Cd40Mo16Ni72S47", "electron_barrier_eV": 0.14, "hole_barrier_eV": 2.02, "interface_energy_J_per_m2": 0.71, "rough_electron_barriers_at_the_semiconductors_upper_and_lower_faces_from_the_field_in_its_middle_eV": [0.23, 0.06], "depth_of_the_deepest_atom_whose_bonding_differs_from_the_bulks_angstrom": 3.9, "k_mesh": [4, 2, 1], "largest_force_eV_per_angstrom": 0.105, "relaxation_settled": true, "thickest_mixed_layer_angstrom": 0.1, "contact_atoms": 88, "contact_atoms_over_3.6_angstrom_from_the_semiconductors": 48, "structure_from_the_learned_potential": {"lattice_angstrom": [[0.0, 6.778, 0.0], [-12.511, 0.0, 0.0], [5.521, 0.116, 37.383]], "species": ["Ni", "Ni", "Ni", "Ni", "Ni", "Ni", "Ni", "Ni", "Mo", "Mo", "Mo", "Mo", "Ni", "Ni", "Ni", "Ni", "Ni", "Ni", "Ni", "Ni", "Ni", "Ni", "Ni", "Ni", "Ni", "Ni", "Ni", "S", "S", "S", "Ni", "S", "Cd", "S", "Cd", "S", "S", "Cd", "Cd", "S", "Cd", "Cd", "S", "Cd", "S", "S", "Cd", "S", "S", "Cd", "Cd", "S", "Cd", "Cd", "S", "Cd", "S", "Cd", "S", "Cd", "S", "Cd", "S", "Cd", "S", "Cd", "S", "Cd", "S", "Cd", "S", "Cd", "S", "Cd", "S", "Cd", "S", "Cd", "S", "Cd", "S", "Cd", "S", "Cd", "S", "Cd", "S", "Cd", "S", "Cd", "S", "Cd", "S", "Cd", "S", "Cd", "S", "Cd", "S", "Cd", "S", "Cd", "S", "Cd", "S", "S", "Cd", "Cd", "Cd", "S", "S", "S", "S", "S", "S", "Ni", "Ni", "Ni", "Ni", "Ni", "Ni", "Ni", "Ni", "Mo", "Mo", "Mo", "Mo", "Ni", "Ni", "Ni", "Ni", "Ni", "Ni", "Ni", "Ni", "Ni", "Ni", "Ni", "Ni", "Ni", "Ni", "Ni", "Ni", "Mo", "Mo", "Mo", "Mo", "Ni", "Ni", "Ni", "Ni", "Ni", "Ni", "Ni", "Ni", "Ni", "Ni", "Ni", "Ni", "Ni", "Ni", "Ni", "Ni", "Mo", "Mo", "Mo", "Mo", "Ni", "Ni", "Ni", "Ni", "Ni", "Ni", "Ni", "Ni"], "cartesian_positions_angstrom": [[-7.286, 3.284, -17.988], [-4.188, 4.938, -17.983], [-10.457, 1.621, -17.886], [-1.036, 6.666, -17.859], [-6.685, 5.699, -17.439], [-3.616, 0.549, -17.398], [-0.432, 2.24, -17.357], [-9.847, 4.003, -17.354], [-12.31, 4.666, -16.875], [-6.06, 1.261, -16.906], [-9.201, 6.39, -16.862], [-3.021, 2.916, -16.774], [-2.398, 5.275, -16.347], [-8.536, 1.992, -16.362], [-5.448, 3.608, -16.355], [-11.674, 0.348, -16.178], [-8.003, 4.403, -15.862], [-4.864, 5.965, -15.748], [-11.075, 2.73, -15.706], [-1.828, 0.933, -15.693], [-1.009, 3.328, -15.324], [-7.233, 6.687, -15.172], [-10.588, 5.142, -15.116], [-4.292, 1.439, -15.081], [-0.68, 5.71, -14.726], [-6.647, 2.387, -14.674], [-9.653, 0.703, -14.64], [-6.263, 4.632, -14.591], [-3.02, 6.149, -14.494], [-2.599, 2.504, -14.191], [-4.164, 4.011, -14.178], [-11.571, 0.063, -13.92], [-9.163, 3.351, -13.791], [-7.847, 1.036, -13.428], [-11.989, 3.558, -13.361], [-4.238, 4.119, -11.779], [-8.419, 4.156, -11.431], [-12.416, 6.673, -11.359], [-8.281, 6.633, -11.16], [0.002, 4.159, -11.043], [-4.152, 6.487, -11.103], [-6.239, 3.362, -10.374], [-2.045, 0.794, -10.333], [-2.304, 3.349, -10.318], [-10.386, 0.817, -10.17], [-6.165, 0.809, -10.146], [-10.325, 3.358, -9.969], [-6.239, 4.183, -7.926], [-2.146, 4.196, -7.9], [-2.071, 6.753, -7.856], [-10.432, -0.004, -7.742], [-10.415, 4.232, -7.644], [-6.221, 6.729, -7.723], [-8.261, 3.383, -6.591], [-8.316, 0.831, -6.619], [-4.192, 3.392, -6.609], [-4.126, 0.829, -6.625], [-12.595, 3.399, -6.613], [-12.542, 0.839, -6.633], [-4.17, 0.003, -4.214], [-4.17, 4.226, -4.214], [-12.511, 0.003, -4.214], [-12.511, 4.226, -4.214], [-8.341, 0.003, -4.214], [-8.341, 4.226, -4.214], [-6.256, 3.392, -3.01], [-6.256, 0.837, -3.01], [-2.085, 3.392, -3.01], [-2.085, 0.837, -3.01], [-10.426, 3.392, -3.01], [-10.426, 0.837, -3.01], [-2.085, 0.003, -0.602], [-2.085, 4.226, -0.602], [-10.426, 0.003, -0.602], [-10.426, 4.226, -0.602], [-6.256, 0.003, -0.602], [-6.256, 4.226, -0.602], [-4.17, 3.392, 0.602], [-4.17, 0.837, 0.602], [-12.511, 3.392, 0.602], [-12.511, 0.837, 0.602], [-8.341, 3.392, 0.602], [-8.341, 0.837, 0.602], [-12.511, 0.003, 3.01], [-12.511, 4.226, 3.01], [-8.341, 0.003, 3.01], [-8.341, 4.226, 3.01], [-4.17, 0.003, 3.01], [-4.17, 4.226, 3.01], [-2.085, 3.392, 4.214], [-2.085, 0.837, 4.214], [-10.426, 3.392, 4.214], [-10.426, 0.837, 4.214], [-6.256, 3.392, 4.214], [-6.256, 0.837, 4.214], [-10.397, -0.042, 6.559], [-10.482, 4.182, 6.676], [-6.168, 0.042, 6.62], [-6.261, 4.252, 6.663], [-2.143, -0.053, 6.59], [-2.045, 4.147, 6.68], [-4.182, 3.124, 7.516], [-8.334, 0.926, 7.672], [-0.02, 3.16, 7.826], [-4.141, 0.71, 7.84], [-12.496, 0.625, 7.773], [-8.354, 3.474, 7.813], [-12.017, 6.464, 10.074], [-8.752, 1.088, 10.117], [-8.96, 4.939, 10.339], [-12.066, 3.224, 10.458], [-5.806, 6.678, 10.459], [-2.64, 1.533, 10.494], [-5.74, 3.092, 10.672], [-2.64, 4.717, 10.7], [-7.843, 3.301, 11.237], [-4.784, 4.961, 11.313], [-1.747, 6.556, 11.393], [-10.97, 1.547, 11.437], [-7.316, 5.695, 11.717], [-10.359, 3.894, 11.731], [-0.949, 2.065, 11.794], [-4.11, 0.476, 11.802], [-3.494, 2.91, 12.219], [-0.5, 4.549, 12.238], [-6.526, 1.31, 12.243], [-9.803, 6.287, 12.305], [-9.06, 1.902, 12.828], [-12.298, 0.136, 12.856], [-6.04, 3.666, 12.956], [-2.962, 5.277, 13.01], [-8.538, 4.311, 13.408], [-5.477, 6.034, 13.458], [-2.331, 0.918, 13.483], [-11.698, 2.622, 13.445], [-7.935, 6.696, 13.912], [-11.079, 4.968, 13.907], [-1.692, 3.266, 13.953], [-4.806, 1.61, 13.971], [-10.445, 0.603, 14.454], [-1.068, 5.659, 14.515], [-7.314, 2.288, 14.515], [-4.227, 3.968, 14.555], [-9.808, 2.969, 15.025], [-6.734, 4.686, 15.103], [-0.438, 1.258, 15.061], [-3.622, 6.372, 15.112], [-6.12, 0.289, 15.636], [-2.982, 1.979, 15.636], [-9.216, 5.374, 15.581], [-12.337, 3.66, 15.593], [-8.616, 0.968, 16.132], [-5.498, 2.663, 16.157], [-11.692, 6.044, 16.096], [-2.363, 4.354, 16.127], [-8.02, 3.34, 16.745], [-4.894, 5.051, 16.763], [-11.083, 1.647, 16.701], [-1.748, 6.733, 16.725], [-10.491, 4.03, 17.213], [-7.41, 5.732, 17.297], [-1.114, 2.338, 17.222], [-4.286, 0.671, 17.284], [-0.5, 4.727, 17.744], [-9.868, 6.404, 17.801], [-3.648, 3.044, 17.81], [-6.794, 1.344, 17.821], [-9.291, 2.02, 18.41], [-6.164, 3.723, 18.366], [-12.378, 0.327, 18.302], [-3.029, 5.423, 18.356], [-11.78, 2.714, 18.854], [-8.693, 4.385, 18.924], [-2.405, 1.034, 18.859], [-5.54, 6.154, 18.923]]}, "structure_relaxed_in_r2scan": {"lattice_angstrom": [[0.0, 6.778, 0.0], [-12.511, 0.0, 0.0], [5.539, 0.162, 37.353]], "species": ["Ni", "Ni", "Ni", "Ni", "Ni", "Ni", "Ni", "Ni", "Mo", "Mo", "Mo", "Mo", "Ni", "Ni", "Ni", "Ni", "Ni", "Ni", "Ni", "Ni", "Ni", "Ni", "Ni", "Ni", "Ni", "Ni", "Ni", "S", "S", "S", "Ni", "S", "Cd", "S", "Cd", "S", "S", "Cd", "Cd", "S", "Cd", "Cd", "S", "Cd", "S", "S", "Cd", "S", "S", "Cd", "Cd", "S", "Cd", "Cd", "S", "Cd", "S", "Cd", "S", "Cd", "S", "Cd", "S", "Cd", "S", "Cd", "S", "Cd", "S", "Cd", "S", "Cd", "S", "Cd", "S", "Cd", "S", "Cd", "S", "Cd", "S", "Cd", "S", "Cd", "S", "Cd", "S", "Cd", "S", "Cd", "S", "Cd", "S", "Cd", "S", "Cd", "S", "Cd", "S", "Cd", "S", "Cd", "S", "Cd", "S", "S", "Cd", "Cd", "Cd", "S", "S", "S", "S", "S", "S", "Ni", "Ni", "Ni", "Ni", "Ni", "Ni", "Ni", "Ni", "Mo", "Mo", "Mo", "Mo", "Ni", "Ni", "Ni", "Ni", "Ni", "Ni", "Ni", "Ni", "Ni", "Ni", "Ni", "Ni", "Ni", "Ni", "Ni", "Ni", "Mo", "Mo", "Mo", "Mo", "Ni", "Ni", "Ni", "Ni", "Ni", "Ni", "Ni", "Ni", "Ni", "Ni", "Ni", "Ni", "Ni", "Ni", "Ni", "Ni", "Mo", "Mo", "Mo", "Mo", "Ni", "Ni", "Ni", "Ni", "Ni", "Ni", "Ni", "Ni"], "cartesian_positions_angstrom": [[-7.312, 3.287, -17.963], [-4.23, 4.943, -17.976], [-10.48, 1.62, -17.833], [-1.078, 6.661, -17.841], [-6.692, 5.699, -17.422], [-3.639, 0.545, -17.398], [-0.497, 2.248, -17.323], [-9.868, 3.993, -17.302], [-12.362, 4.639, -16.846], [-6.088, 1.266, -16.902], [-9.214, 6.384, -16.85], [-3.05, 2.917, -16.857], [-2.424, 5.283, -16.361], [-8.535, 1.984, -16.344], [-5.453, 3.6, -16.359], [-11.709, 0.334, -16.188], [-7.994, 4.422, -15.848], [-4.898, 5.997, -15.718], [-11.188, 2.738, -15.677], [-1.867, 0.961, -15.648], [-1.207, 3.381, -15.258], [-7.286, 6.72, -15.174], [-10.631, 5.161, -15.122], [-4.271, 1.522, -15.101], [-0.695, 5.737, -14.722], [-6.64, 2.37, -14.658], [-9.67, 0.718, -14.63], [-6.235, 4.602, -14.59], [-3.035, 6.165, -14.496], [-2.497, 2.289, -13.944], [-3.762, 3.986, -14.466], [-11.584, 0.086, -13.918], [-9.204, 3.358, -13.832], [-7.877, 1.068, -13.425], [-12.059, 3.594, -13.377], [-4.193, 4.155, -11.784], [-8.413, 4.156, -11.43], [-12.404, 6.71, -11.37], [-8.247, 6.632, -11.181], [0.027, 4.189, -11.026], [-4.095, 6.56, -11.254], [-6.202, 3.38, -10.429], [-2.022, 0.817, -10.3], [-2.287, 3.372, -10.333], [-10.356, 0.819, -10.156], [-6.117, 0.823, -10.183], [-10.312, 3.361, -9.981], [-6.237, 4.188, -7.942], [-2.141, 4.196, -7.883], [-2.066, 6.748, -7.861], [-10.414, -0.008, -7.747], [-10.406, 4.229, -7.636], [-6.2, 6.734, -7.776], [-8.247, 3.378, -6.603], [-8.289, 0.826, -6.619], [-4.2, 3.394, -6.623], [-4.123, 0.832, -6.618], [-12.587, 3.387, -6.622], [-12.528, 0.832, -6.625], [-4.17, 0.003, -4.214], [-4.17, 4.226, -4.214], [-12.511, 0.003, -4.214], [-12.511, 4.226, -4.214], [-8.341, 0.003, -4.214], [-8.341, 4.226, -4.214], [-6.256, 3.392, -3.01], [-6.256, 0.837, -3.01], [-2.085, 3.392, -3.01], [-2.085, 0.837, -3.01], [-10.426, 3.392, -3.01], [-10.426, 0.837, -3.01], [-2.085, 0.003, -0.602], [-2.085, 4.226, -0.602], [-10.426, 0.003, -0.602], [-10.426, 4.226, -0.602], [-6.256, 0.003, -0.602], [-6.256, 4.226, -0.602], [-4.17, 3.392, 0.602], [-4.17, 0.837, 0.602], [-12.511, 3.392, 0.602], [-12.511, 0.837, 0.602], [-8.341, 3.392, 0.602], [-8.341, 0.837, 0.602], [-12.511, 0.003, 3.01], [-12.511, 4.226, 3.01], [-8.341, 0.003, 3.01], [-8.341, 4.226, 3.01], [-4.17, 0.003, 3.01], [-4.17, 4.226, 3.01], [-2.085, 3.392, 4.214], [-2.085, 0.837, 4.214], [-10.426, 3.392, 4.214], [-10.426, 0.837, 4.214], [-6.256, 3.392, 4.214], [-6.256, 0.837, 4.214], [-10.385, -0.07, 6.559], [-10.427, 4.165, 6.68], [-6.182, 0.044, 6.644], [-6.269, 4.261, 6.663], [-2.129, -0.06, 6.603], [-2.022, 4.151, 6.675], [-4.18, 3.175, 7.535], [-8.344, 0.949, 7.648], [0.024, 3.165, 7.83], [-4.132, 0.754, 7.8], [-12.478, 0.621, 7.76], [-8.312, 3.508, 7.968], [-12.025, 6.48, 10.08], [-8.77, 1.062, 10.105], [-9.036, 4.986, 10.337], [-12.09, 3.236, 10.468], [-5.823, 6.665, 10.435], [-2.635, 1.53, 10.518], [-5.861, 3.076, 10.659], [-2.697, 4.737, 10.728], [-7.937, 3.293, 11.18], [-4.82, 4.9, 11.265], [-1.711, 6.531, 11.423], [-10.955, 1.536, 11.466], [-7.312, 5.647, 11.698], [-10.375, 3.864, 11.727], [-0.897, 2.007, 11.778], [-4.092, 0.418, 11.771], [-3.465, 2.921, 12.214], [-0.482, 4.542, 12.273], [-6.524, 1.303, 12.207], [-9.783, 6.274, 12.326], [-9.028, 1.863, 12.816], [-12.273, 0.105, 12.867], [-6.042, 3.636, 12.93], [-2.961, 5.264, 13.016], [-8.53, 4.283, 13.398], [-5.479, 6.009, 13.432], [-2.342, 0.911, 13.485], [-11.704, 2.609, 13.464], [-7.919, 6.676, 13.901], [-11.081, 4.949, 13.896], [-1.712, 3.258, 13.943], [-4.812, 1.605, 13.936], [-10.45, 0.621, 14.45], [-1.094, 5.684, 14.527], [-7.314, 2.301, 14.513], [-4.263, 3.997, 14.565], [-9.798, 2.98, 15.024], [-6.723, 4.684, 15.095], [-0.464, 1.268, 15.07], [-3.642, 6.374, 15.114], [-6.109, 0.3, 15.61], [-3.0, 1.981, 15.623], [-9.211, 5.38, 15.555], [-12.351, 3.668, 15.579], [-8.598, 0.963, 16.116], [-5.491, 2.652, 16.16], [-11.691, 6.047, 16.078], [-2.381, 4.356, 16.131], [-8.01, 3.359, 16.731], [-4.915, 5.07, 16.768], [-11.097, 1.671, 16.674], [-1.777, 6.754, 16.727], [-10.497, 4.056, 17.205], [-7.404, 5.761, 17.287], [-1.138, 2.366, 17.217], [-4.294, 0.684, 17.301], [-0.505, 4.755, 17.713], [-9.881, 6.429, 17.768], [-3.658, 3.061, 17.806], [-6.79, 1.36, 17.821], [-9.281, 2.022, 18.346], [-6.151, 3.729, 18.368], [-12.377, 0.343, 18.27], [-3.032, 5.428, 18.362], [-11.79, 2.74, 18.824], [-8.69, 4.419, 18.888], [-2.404, 1.065, 18.852], [-5.552, 6.167, 18.935]]}}], "notes_on_the_results": {"notes": ["in cells 1 and 2 the two interfaces together are rich in the semiconductor's anions, as the search could choose among a face's endings and add atoms; a real contact with fewer to draw on could have another barrier", "at electron barriers under 0.18 eV the Fermi level is inside r²SCAN's own conduction band, whose electrons may hold the barrier up", "the search could add or remove atoms at the chemical potentials given, as if from a reservoir, and the interface energy includes what that gained; had the two crystals been their only source, with pure elements left over, the same cells would give 1.41 J/m², or less if those elements reacted in turn", "the calculated gap is 0.2 to 0.4 eV narrower than the measured one"]}, "run_times": ["structure search with the learned potential PET-MAD, 3 runs (131 to 190 atoms): 1,234 to 1,632 s each on 16 vCPUs (AMD EPYC).", "r²SCAN relaxation in our DFT code, 2 runs (131 to 175 atoms): 137 to 369 s each on 16 vCPUs (AMD EPYC).", "r²SCAN single point in our DFT code (131 atoms): 1,036 s on 16 vCPUs (AMD EPYC).", "r²SCAN single point in our DFT code (175 atoms): 325 s on 16 vCPUs (AMD EPYC)."]}